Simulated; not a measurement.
{"formula": "CaSiN2", "space_group": "Pbca", "property": "point defect", "of": {"defect": "Li on Ca's site", "site": ["Ca", "8c", 0.241, 0.509, 0.5651]}, "method": {"name": "DD-RSH-CAM supercell at one k-point, with the atoms held where r²SCAN left them after a search in PBEsol, and corrected for its size", "program": "VASP 6.6.1, with our DFT code for the band gap and the permittivities, and pydefect 0.10.1 for the correction", "known_error": "Four deep acceptors' levels were 0.4 to 1.2 eV deeper than measured."}, "notes": ["Only the nearest neighbours are listed, so longer bonds may be left out.", "The remaining notes are on the crystal's structure and ground state.", "A real form can lie above another if it is made at high pressure or temperature. DFT can also misrank two forms, as r²SCAN puts rutile above anatase, and hcp Co above bcc.", "The gap in r²SCAN is typically 20 to 30% too narrow, by our tests."], "caution": "Some of these results are doubtful; see the notes after them.", "values": {"host_band_gap_eV": 5.46, "stable_charges": [0, -1], "further_charges_may_be_stable": true, "transition_levels": [{"charges": "0/-1", "above_valence_band_eV": 0.81, "below_conduction_band_eV": 4.64}]}, "structure": {"cell": {"a": 5.121, "b": 10.196, "c": 14.788}, "sites": [["Ca", "8c", 0.1521, 0.2257, 0.1875], ["Ca", "8c", 0.241, 0.509, 0.5651], ["Si", "8c", 0.1837, 0.23, 0.4373], ["Si", "8c", 0.2272, 0.5163, 0.812], ["N", "8c", 0.0949, 0.5232, 0.2156], ["N", "8c", 0.1486, 0.7231, 0.0354], ["N", "8c", 0.1953, 0.5732, 0.4091], ["N", "8c", 0.2234, 0.1799, 0.8382]], "relaxed_in": "r²SCAN", "starting_structure": "a measured one from the Crystallography Open Database"}, "ground_state": {"method": "r²SCAN", "program": "our DFT code", "energy_above_hull_meV_per_atom": 14, "magnetic_order": "none"}, "notes_on_the_results": {"notes": ["Charges from +1 to −1 were calculated, in a supercell of 128 atoms whose images lie 10.2 Å apart. There, at one mean-value k-point, away from Γ, VASP relaxed ten defect structures with PBEsol, and then, with r²SCAN, the best at each charge that the defect held. A relaxation stops, often at its first step in the second functional, once it is predicted to gain under 4 meV more in the first or 8 meV in the second, and that gain is counted. One that runs out of steps may have up to 50 meV left. The size correction (after Kumagai and Oba) uses a static permittivity of 10.9 to 17.4 by axis. Of two sites it is on the one that is lowest at a charge of −1, by 0.40 eV in PBEsol. Its other charges were started only there, and on another site its levels may differ.", "VASP then ran DD-RSH-CAM on two of the defect's structures and on the perfect cell, with the atoms held. Those are the states that were stable in r²SCAN or might become so, and the hybrid hasn't tested any other charge. The valence-band top is the perfect cell's highest level, moved by r²SCAN's step from its k-point to the true top, and the gap of 5.5 eV is DD-RSH-CAM's by our DFT code. DD-RSH-CAM's share of exact exchange falls from 100% at short range to 22% at long range, which is the inverse of the crystal's electronic permittivity, and is half way between at 0.3 Å.", "As the Fermi level rises through the gap, the defect's charge goes from 0 to −1. (0/−1) lies 0.81 eV above the valence-band top and 4.64 eV below the conduction-band bottom. No positive state was found to be stable in the gap (but no starting structure put a second hole into the first one's distortion).", "Counting from the valence-band top, the study from r²SCAN's energies, in HSE06's gap of 4.7 eV, has (0/−1) at 0.54 eV. That puts (0/−1) 4.20 eV below HSE06's conduction-band bottom. That study's energy at a charge of 0 isn't plain r²SCAN's, whose self-interaction tends to spread a carrier. The trapped hole's energy is taken from its orbital, as calculated in the same structure without that carrier.", "At a charge of −1, it has 4 N at 2.11 to 2.44 Å, where Ca had 5 N at 2.40 to 2.81 Å (of which 1 N is now 3.41 Å away), and lies 0.5 Å off the site. At a charge of 0, with one unpaired electron and 49% of the atoms' spin on one N, it has 4 N at 2.10 to 2.41 Å, where Ca had 5 N at 2.40 to 2.81 Å (of which 1 N is now 3.43 Å away), and lies 0.5 Å off the site.", "At a charge of 0, DD-RSH-CAM leaves a force of 0.8 eV/Å, net of any in the perfect cell, on an atom, so that state might gain up to some tenths of an eV by relaxing. With self-interaction taken out, the study in r²SCAN traps a hole 0.54 eV from the valence-band top, at a charge of 0. Methods can differ by half an eV or more on such a carrier, even on one structure.", "The remaining notes are on the crystal's structure and ground state.", "The crystal lies 14 meV per atom above another structure of this formula, one from our own calculations in space group P2_12_12_1."]}, "run_times": {"this_property": ["Our DFT code, r²SCAN DFPT permittivity and Born charges with their ground state (64 atoms, 16 k-points, further k-points of its own for the field's response): 49 s on 16 vCPUs (AMD EPYC).", "Our DFT code, RPA@r²SCAN dielectric matrix at one q-point with its ground state (64 atoms, 2 k-points, 3,221 empty bands, 100 eV screening cutoff): 5.0 min on 16 vCPUs (AMD EPYC).", "Our DFT code, DD-RSH-CAM single point (64 atoms, 8 k-points): 3.9 min on 32 vCPUs (AMD EPYC).", "Our DFT code, DD-RSH-CAM's screened stand-in single point with band energies (64 atoms, 8 k-points, bands at 1 k-point): 3.9 min on 32 vCPUs (AMD EPYC).", "Our DFT code, r²SCAN single point (64 atoms, 16 k-points): 15 s on 16 vCPUs (AMD EPYC).", "Our DFT code, HSE06 single point with band energies (64 atoms, 8 k-points, bands at 1 k-point): 3.4 min on 32 vCPUs (AMD EPYC).", "Our DFT code, r²SCAN single point with band energies (64 atoms, 30 k-points, bands at 4 k-points): 25 s on 16 vCPUs (AMD EPYC).", "Our DFT code, r²SCAN DFPT Γ-point phonons, permittivity and Born charges with their ground state (64 atoms, 16 k-points, further k-points of its own for the field's response): 5.7 min on 16 vCPUs (AMD EPYC).", "pydefect, finite-size charge corrections, 19 runs: 2 to 7 s each on 4 vCPUs (AMD EPYC), summing to 73 s.", "Its runs, timed or not, include those on the perfect crystal, and the semilocal search for the defect's structures."]}}